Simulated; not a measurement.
{"formula": "La14Co3Au6", "space_group": "P3m1", "property": "magnetic ground state among collinear orders", "method": {"name": "r²SCAN", "program": "dft", "known_error": "On metals of V to Ni other than oxides and halides in our tests, it told rightly whether a magnet has a net moment or is an antiferromagnet in 82 of 96, made strong magnets' net moments 14% too large on average, and gave moments to 13 of 22 that have no magnetic order. Its competing phases and elements may have used any of our builds. Put on one zero, their energies agreed within 0.13 meV per atom in nine of ten, but about one magnetic run in fifty ended in another state."}, "notes": ["The moments are spins alone, and a site's is that within a sphere whose radius is about 0.4 of its atom's shortest bond.", "A label such as La5 counts that element's sites, in the structure's order.", "The values with spin–orbit coupling rest on a further run, with no atom moved and the spins started along c. All the others leave it out.", "Moments that are too large can reverse the polarisation's sign, as they do in iron.", "r²SCAN puts the magnetic metals Cr, Fe and Co too low in energy beside many of their compounds, so one that has been made can seem unstable, most of all where that element is among its competing phases.", "In our tests r²SCAN made most magnetic metals' net moments too large, a few by over half. A weak moment can be several times too large, and even a large one may not be real."], "caution": "Some of these results are doubtful; see the notes after them.", "structure": {"cell": {"a": 10.403, "c": 7.241}, "sites": [["La", "1a", 0, 0, 0], ["La", "1b", "1/3", "2/3", 0.4908], ["La", "3d", 0.1236, 0.8764, 0.4655], ["La", "3d", 0.2096, 0.7904, 0.9565], ["La", "3d", 0.5362, 0.4638, 0.2585], ["La", "3d", 0.7955, 0.2045, 0.7852], ["Co", "1a", 0, 0, 0.68], ["Co", "1b", "1/3", "2/3", 0.1704], ["Co", "1c", "2/3", "1/3", 0.0301], ["Au", "3d", 0.4793, 0.5207, 0.6864], ["Au", "3d", 0.8544, 0.1456, 0.1954]], "relaxed_in": "r²SCAN", "starting_structure": "a calculated one from the Alexandria database"}, "values": {"magnetic_order": "ferromagnetic", "kind_of_order_is_decided_in_this_method": false, "net_moment_μB_per_formula_unit": 0.22, "magnetisation_T": 0.004, "site_moments_μB": {"La5": -0.04, "La6": -0.04, "Co2": -0.03, "Co3": 0.72}, "spin_polarisation_at_fermi_level_percent": -5, "with_spin_orbit": {"sizes_of_spin_moments_μB": {"Co": {"from": 0.03, "to": 0.77}}, "net_spin_moment_μB_per_formula_unit": 0.36}, "without_it_on_the_same_k_points": {"sizes_of_spin_moments_μB": {"Co": {"from": 0.03, "to": 0.79}}, "net_spin_moment_μB_per_formula_unit": 0.4}, "list_of_orders": [{"order": "spins opposed in none of the Co3–Co3 pairs at 7.24 Å and 2/3 at 10.40 Å", "energy_meV_per_magnetic_atom": -0.8}, {"order": "parallel spins", "energy_meV_per_magnetic_atom": 0}, {"order": "spins opposed in all of the Co3–Co3 pairs at 7.24 Å and none at 10.40 Å", "energy_meV_per_magnetic_atom": 3.0}, {"order": "spins opposed in all of the Co3–Co3 pairs at 7.24 Å and 2/3 at 10.40 Å", "energy_meV_per_magnetic_atom": 3.0}]}, "ground_state": {"method": "r²SCAN", "program": "dft", "energy_above_hull_meV_per_atom": 53}, "notes_on_the_results": {"notes": ["By their coarse meshes of k-points, the list's energies can be several meV off.", "The polarisation is averaged over about 0.1 eV, and is negative since it favours the minority spin.", "The magnetic order is undecided, since the lowest states are too close to rank with confidence. The values are for one of them. DFT often gives a metal weak moments that the real one lacks, so this one's may not be real.", "No state is clearly lower than this one, of those found from five collinear starts. The list's distances and energies, per magnetic atom, are from rougher runs with fewer k-points, on the structure relaxed from parallel spins. With the full k-points, and relaxed only where that promised a gain, the best other state lies 0.1 meV per magnetic atom lower. That is so slight that parallel spins are shown by convention. The list leaves out the state without moments, which lies at +7.7. The atoms that count as magnetic here are 1/3 of the Co."]}}